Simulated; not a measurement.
{"formula": "Ba2Ru2Ga5", "space_group": "P4/mmm", "property": "plasma frequency and Fermi velocity", "method": {"name": "r²SCAN", "program": "The DFT code and BoltzTraP2 26.3.1", "known_error": "In our tests on 28 metals, its plasma frequencies missed the measured ones by 13% in the median and were mostly too high, most of all in the magnets Fe and FeSn, at 1.7 and 2.6 times the measured."}, "notes": ["BoltzTraP2 interpolated the bands from 228 irreducible k-points. The sums over the Fermi surface are at 300 K, without spin–orbit coupling. The plasma frequency is Drude's, unscreened. All electrons are taken to have one mean free path λ, which isn't calculated. Correlations that make electrons heavier are left out."], "values": {"plasma_frequency_eV": 3.29, "rms_fermi_velocity_1e5_m_per_s": 6.88, "resistivity_times_mean_free_path_1e-16_ohm_m2": 33.5, "lowest_plasma_frequency_eV": 1.92, "highest_plasma_frequency_eV": 3.79, "resistivity_times_mean_free_path_along_best_axis_1e-16_ohm_m2": 26.0, "resistivity_times_mean_free_path_along_worst_axis_1e-16_ohm_m2": 78.6}, "structure": {"cell": {"a": 4.755, "c": 10.395}, "sites": [["Ba", "1a", 0, 0, 0], ["Ba", "1b", 0, 0, 0.5], ["Ru", "2h", 0.5, 0.5, 0.2249], ["Ga", "1c", 0.5, 0.5, 0], ["Ga", "4i", 0, 0.5, 0.2505]], "relaxed_in": "r²SCAN", "starting_structure": "a calculated one from the Alexandria database"}, "ground_state": {"method": "r²SCAN", "program": "dft", "energy_above_hull_meV_per_atom": 52, "magnetic_order": "none"}, "notes_on_the_results": {"notes": ["The plasma frequency is 3.79 eV in the ab plane and 1.92 along c, with a root mean square of 3.29. On their own k-mesh, these sums have 0.23 states per eV and atom at the Fermi level.", "The resistivity times λ is 26.0 × 10⁻¹⁶ Ω m² in the ab plane and 78.6 along c, with a harmonic mean of 33.5."]}, "run_times": {"this_property": ["r²SCAN single point with band energies (9 atoms, 192 k-points, bands at 40 k-points): 24 s on 4 vCPUs (Intel Xeon).", "r²SCAN single point with band energies, 4 runs (9 atoms, 192 k-points): from 7 s (bands at 228 k-points) to 19 s (bands at 320 k-points) on 16 vCPUs, summing to 46 s.", "BoltzTraP2, band interpolation and Boltzmann transport, 3 runs (9 atoms, 3 bands): from 4 s (105 irreducible k-points) to 5 s (228 irreducible k-points) on 4 vCPUs (Intel Xeon), summing to 14 s.", "Together these used 15 vCPU-minutes."]}}